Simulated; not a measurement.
{"formula": "Pd3Au", "space_group": "Pmmn", "property": "electric field gradients and quadrupole couplings", "method": {"name": "r²SCAN", "program": "our DFT code", "known_error": "These runs use our DFT code's usual PAW data, as the ground state did."}, "notes": ["The gradients are for atoms at rest. Vzz is the tensor's principal value of largest size. A coupling is the size of eQVzz/h, for the isotope's tabulated quadrupole moment Q (Stone, IAEA, INDC(NDS)-0833, 2021). A site's number counts its element's sites in the structure's order.", "Spin–orbit coupling is left out, which can move the gradients at and beside Au. In our tests it moved some heavy elements' by next to nothing, and Bi's in Bi₂Se₃ by over half.", "The gradients are those of the magnetic state, whose order, uneven filling of the orbitals or slight distortion can give a site a gradient or an asymmetry that the structure's symmetry forbids. Where it makes a site's atoms differ, the largest is given. An NQR line leaves out the hyperfine field of that order, which would split it."], "caution": "Some of these results are doubtful; see the notes after them.", "values": {"sites": {"Pd1": {"Vzz_1e21_V_per_m2": 1.91, "asymmetry": 0.55, "isotope": "105Pd", "quadrupole_coupling_size_MHz": 30.6, "highest_NQR_line_MHz": 8.71}, "Pd2": {"Vzz_1e21_V_per_m2": 1.59, "asymmetry": 0.78, "isotope": "105Pd", "quadrupole_coupling_size_MHz": 25.4, "highest_NQR_line_MHz": 6.95}, "Au": {"Vzz_1e21_V_per_m2": -1.01, "asymmetry": 0.96, "Vzz_axis": "along b (towards a neighbouring Pd)", "isotope": "197Au", "quadrupole_coupling_size_MHz": 13.4, "highest_NQR_line_MHz": 7.65}}}, "structure": {"origin_choice": 2, "cell": {"a": 4.664, "b": 5.57, "c": 4.818}, "sites": [["Pd", "2a", 0.25, 0.25, 0.1702], ["Pd", "4e", 0.25, 0.0008, 0.6664], ["Au", "2b", 0.25, 0.75, 0.1669]], "relaxed_in": "r²SCAN", "starting_structure": "a calculated one from the Open Quantum Materials Database"}, "ground_state": {"method": "r²SCAN", "program": "our DFT code", "energy_above_hull_meV_per_atom": 27, "magnetic_order": "ferromagnetic"}, "notes_on_the_results": {"notes": ["At Au, a coarser mesh of k-points changes the gradient by 13%.", "By Löwdin's projections in our DFT code, Au's d orbitals hold 9.72 electrons, and dxy + dx²−y² − (dxz + dyz)/2 − dz² is +0.01, with z along the axis of Vzz. These counts move charge from anions to cations, so they compare only between sites with like neighbours, and to about 0.03 electron. A positive imbalance makes Vzz more positive, but uneven p orbitals, which aren't counted, often outweigh it.", "The gradient at Pd1 and Pd2 is what is left of large parts that cancel. In our repeats of gradients over 0.3 × 10²¹ V/m² that passed our other checks, our DFT code's and VASP's sizes differed by over a quarter at 3 of 36 sites of Pd.", "The gradient at Au is less sure than the known error says. Those of linear gold(I) were 11 to 38% too small, and those of square-planar gold(III) up to 1.9 mm/s off, most of all where the measured one is near zero.", "At Pd1 and Pd2, a coarser mesh of k-points may change the gradient by up to a quarter, or by 0.04 × 10²¹ V/m² where it is small.", "Where the asymmetry is near 1, Vzz's sign and axis say little.", "The remaining notes are on the crystal's structure and ground state.", "The crystal lies 27 meV per atom above another structure of this formula, one built by analogy with a form of Pd₃Cu, in space group I4/mmm.", "DFT often gives a metal weak moments that the real one lacks, so this one's may not be real."]}, "run_times": {"this_property": ["Our DFT code, r²SCAN single point with electric field gradients (8 atoms, 3,120 k-points, spin-polarised): 2.4 min on 16 vCPUs (Intel Xeon).", "Our DFT code, r²SCAN single point with electric field gradients on a coarser k-mesh as a check (8 atoms, 1,440 k-points, spin-polarised): 84 s on 16 vCPUs (Intel Xeon).", "Our DFT code, r²SCAN single point (8 atoms, 720 k-points, spin-polarised): 41 s on 16 vCPUs (Intel Xeon).", "Together these used 72 vCPU-minutes."]}}